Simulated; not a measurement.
{"formula": "RbCmPo2", "space_group": "R-3m", "property": "magnetic ground state among collinear orders", "method": {"name": "r²SCAN+rVV10", "program": "dft", "known_error": "On compounds of Ce, Yb and the actinides in our tests, it told rightly whether a magnet has a net moment or is an antiferromagnet in 29 of 41, and gave moments to 30 of 43 that have no magnetic order."}, "notes": ["The moments are spins alone, and a site's is that within a sphere whose radius is about 0.4 of its atom's shortest bond.", "The values with spin–orbit coupling rest on a further run, with no atom moved and the spins started along c. All the others leave it out.", "Nearly all the compounds of Cm and Po from which the hull is built are copies of like elements' compounds, so a missing competing phase is likelier than usual.", "The ground state's two gaps alone don't show whether spin–orbit coupling has inverted the bands.", "Without spin–orbit coupling, the gap in r²SCAN+rVV10 of a compound of Pb, Bi or Po can be far wider than the real one, as it is in PbTe and Bi₂Te₃.", "With spin–orbit coupling a gap in r²SCAN+rVV10 is usually too narrow, unless the bands are inverted, so it needn't be nearer the real one than the gap without.", "The nearest spins form triangles, whose three spins can't all be opposed. So a non-collinear order, which this search leaves out, may be lower."], "caution": "Some of these results are doubtful; see the notes after them.", "structure": {"cell": {"a": 4.661, "c": 25.858}, "sites": [["Rb", "3a", 0, 0, 0], ["Cm", "3b", 0, 0, 0.5], ["Po", "6c", 0, 0, 0.2358]], "relaxed_in": "r²SCAN+rVV10", "starting_structure": "a guess, made by putting other elements into another crystal's structure, with its cell estimated from like compounds, by learned potentials and a fit to DFT's volumes"}, "values": {"magnetic_order": "antiferromagnetic", "kind_of_order_is_decided_in_this_method": true, "net_moment_μB_per_formula_unit": 0.0, "site_moments_μB": {"Cm": [6.89, -6.89]}, "with_spin_orbit": {"sizes_of_spin_moments_μB": {"Cm": 6.73}}, "without_it_on_the_same_k_points": {"sizes_of_spin_moments_μB": {"Cm": 6.88}}, "list_of_orders": [{"order": "the ground state's order (spins opposed in 2/3 of the Cm–Cm pairs at 4.66 Å and 2/3 at 9.03 Å)", "energy_meV_per_magnetic_atom": -3.5}, {"order": "spins opposed in 2/3 of the Cm–Cm pairs at 4.66 Å and 1/3 at 9.03 Å", "energy_meV_per_magnetic_atom": -3.5}, {"order": "spins opposed in none of the Cm–Cm pairs at 4.66 Å and all at 9.03 Å", "energy_meV_per_magnetic_atom": -0.4}, {"order": "parallel spins", "energy_meV_per_magnetic_atom": 0}]}, "ground_state": {"method": "r²SCAN+rVV10", "program": "dft", "energy_above_hull_meV_per_atom": 0}, "notes_on_the_results": {"notes": ["By their coarse meshes of k-points, the list's energies can be several meV off.", "Spins are opposed in 2/3 of the Cm–Cm pairs at 4.66 Å. The spins form alternating (012) layers, 3.9 Å apart.", "This is the lowest state found from four collinear starts. The list's distances and energies, per Cm, are from rougher runs with fewer k-points, on the structure relaxed from parallel spins. With the two compared states relaxed and with the full k-points, this state lies 3.5 meV per Cm below parallel spins."]}}